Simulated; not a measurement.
{"formula": "Nb2V3As2", "space_group": "C2/m", "property": "relaxed structure and formation energy", "method": {"name": "r²SCAN", "program": "dft", "known_error": "On magnetic metals in our tests, it missed measured formation enthalpies by 0.08 eV per atom and volumes by 2% on average. Its competing phases and elements may have used any of our builds. Put on one zero, their energies agreed within 0.13 meV per atom in nine of ten, but about one magnetic run in fifty ended in another state."}, "notes": ["A learned potential took the relaxation's first steps, and DFT finished it. No distortion of lower symmetry was looked for, except any that an order of spins or orbitals brings, so the crystal may be unstable against one.", "The hull is built from a list of measured and predicted phases of these elements, in the same method. Most of those were relaxed by a learned potential and then loosely by DFT, which in a few left the potential's cell as it was.", "In our tests the cohesive energies of 22 transition metals missed by 0.4 eV per atom on average, and a compound carries its elements' errors in proportion.", "The states at the Fermi level are averaged over about 0.1 eV.", "A label such as V1 counts that element's sites, in the structure's order.", "The formation energy is relative to bcc Nb, bcc V and black As (not its usual form).", "Our list of phases has no other structure of this formula, so none was compared."], "caution": "Some of these results are doubtful; see the notes after them.", "values": {"formation_energy_eV_per_atom": -0.49, "energy_above_hull_meV_per_atom": 85, "cohesive_energy_eV_per_atom": 5.15, "band_gap_eV": 0.0, "states_at_fermi_level_per_eV_per_atom": 0.59, "unenhanced_sommerfeld_coefficient_mJ_per_K2_per_mol_of_atoms": 1.38, "density_g_per_cm3": 7.61, "volume_Å3_per_atom": 15.23, "magnetic_order": "ferromagnetic", "kind_of_order_is_decided_in_this_method": false, "net_moment_μB_per_formula_unit": 0.41, "dimensions_of_bonding": 3, "is_polar": false, "nearest_neighbours_Å": {"V–As": 2.46, "Nb–As": 2.68}, "neighbours": {"Nb": "4 As (2 at 2.68, 1 at 2.79 and 1 at 2.93 Å), 7 V (6 at 2.78 to 2.85 and 1 at 3.29 Å) and 3 Nb (1 at 3.40 and 2 at 3.41 Å)", "V1": "4 As at 2.46 Å, 4 Nb at 2.82 Å and 2 V at 2.86 Å", "V2": "3 As (2 at 2.49 and 1 at 2.52 Å), 4 V (2 at 2.75, 1 at 2.86 and 1 at 2.92 Å) and 5 Nb (2 at 2.78, 2 at 2.85 and 1 at 3.29 Å)", "As": "5 V (2 at 2.46, 2 at 2.49 and 1 at 2.52 Å) and 4 Nb (2 at 2.68, 1 at 2.79 and 1 at 2.93 Å)"}, "lowest_mixture_of_other_formulas": [{"formula": "V3As", "space_group": "Pm-3n", "share_of_atoms": 0.571, "formation_energy_eV_per_atom": -0.527, "structure_is_from": "the Materials Project"}, {"formula": "Nb2As", "space_group": "Pnnm", "share_of_atoms": 0.429, "formation_energy_eV_per_atom": -0.64, "structure_is_by_analogy": true}], "energy_above_that_mixture_meV_per_atom": 85}, "structure": {"cell": {"a": 9.66, "b": 3.409, "c": 6.908, "beta": 110.43}, "sites": [["Nb", "4i", 0.396, 0, 0.244], ["V", "2a", 0, 0, 0], ["V", "4i", 0.131, 0, 0.4408], ["As", "4i", 0.326, 0, 0.7959]], "relaxed_in": "r²SCAN", "before_relaxation": {"source": "a calculated one from the Alexandria database", "space_group": "C2/m", "cell": {"a": 9.725, "b": 3.434, "c": 6.932, "beta": 110.54}, "sites": [["Nb", "4i", 0.395, 0, 0.2435], ["V", "2a", 0, 0, 0], ["V", "4i", 0.1297, 0, 0.44], ["As", "4i", 0.3262, 0, 0.7956]]}}, "notes_on_the_results": {"notes": ["Through its 4 As, Nb shares edges with 3 Nb and 4 V, and corners with 6 Nb (Nb–As–Nb 79 to 139°) and 12 V. Through its 4 As, V1 shares edges with 6 Nb and 4 V, and corners with 4 Nb and 8 V (V–As–V 128 to 133°). Through its 3 As, V2 shares edges with 1 Nb and 3 V, and corners with 10 Nb and 6 V (V–As–V 86 to 133°).", "The magnetic order is undecided, since the lowest states are too close to rank with confidence. DFT often gives a metal weak moments that the real one lacks, so this one's may not be real."]}, "run_times": {"relaxation_and_ground_state": ["The learned potential PET-OMat, first guess at the structure, which DFT may not use (7 atoms): 11 s on 4 vCPUs (AMD EPYC).", "r²SCAN single point, 3 runs (7 atoms): from 11 s (288 k-points, light settings) to 21 s (288 k-points, spin-polarised, light settings) on 4 vCPUs, summing to 46 s.", "r²SCAN single point, 9 runs: from 8 s (7 atoms, 900 k-points) to 38 s (14 atoms, 450 k-points, spin-polarised) on 16 vCPUs, summing to 3.0 min.", "r²SCAN relaxation, 2 runs (7 atoms): 15 s (900 k-points, 4 steps) and 22 s (392 k-points, spin-polarised, 7 steps) on 16 vCPUs.", "r²SCAN single point with band energies (7 atoms, 900 k-points, bands at 516 k-points, spin-polarised): 22 s on 16 vCPUs (AMD EPYC).", "Together these used 67 vCPU-minutes."]}}